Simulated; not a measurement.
{"formula": "K2LiSrCl5", "space_group": "Cmc2_1", "property": "electric field gradients and quadrupole couplings", "method": {"name": "r²SCAN+rVV10", "program": "dft", "known_error": "In our tests on 74 crystals, 83 quadrupole couplings of various elements lay typically 10% from the measured ones, and within 25% four times in five, though small ones can be far off."}, "notes": ["The gradients are for atoms at rest. Vzz is the tensor's principal value of largest size. A coupling is the size of eQVzz/h, for the isotope's tabulated quadrupole moment Q (Stone, IAEA, INDC(NDS)-0833, 2021). A site's number counts its element's sites in the structure's order.", "The remaining notes are on the crystal's structure and ground state.", "The gap of a halide in r²SCAN+rVV10 is typically 25 to 35% too narrow, by our tests."], "caution": "The crystal's structure or ground state is in some doubt; see the notes after the results.", "structure": {"cell": {"a": 4.251, "b": 17.743, "c": 12.717}, "sites": [["K", "4a", 0, 0.1078, 0], ["K", "4a", 0, 0.1225, 0.3863], ["Li", "4a", 0, 0.4983, 0.2252], ["Sr", "4a", 0, 0.2039, 0.6863], ["Cl", "4a", 0, 0.0428, 0.6596], ["Cl", "4a", 0, 0.2909, 1.0341], ["Cl", "4a", 0, 0.3009, 0.337], ["Cl", "4a", 0, 0.3662, 0.6882], ["Cl", "4a", 0, 0.5003, 0.9072]], "relaxed_in": "r²SCAN+rVV10", "starting_structure": "a calculated one from the Alexandria database"}, "values": {"sites": {"K1": {"Vzz_1e21_V_per_m2": 0.99, "asymmetry": 0.57, "isotope": "39K", "quadrupole_coupling_size_MHz": 1.45, "highest_NQR_line_MHz": 0.76}, "K2": {"Vzz_1e21_V_per_m2": 1.5, "asymmetry": 0.16, "isotope": "39K", "quadrupole_coupling_size_MHz": 2.19, "highest_NQR_line_MHz": 1.1}, "Li": {"Vzz_1e21_V_per_m2": 0.086, "asymmetry": 0.35, "isotope": "7Li", "quadrupole_coupling_size_MHz": 0.083, "highest_NQR_line_MHz": 0.042}, "Sr": {"Vzz_1e21_V_per_m2": -1.8, "asymmetry": 0.77, "isotope": "87Sr", "quadrupole_coupling_size_MHz": 13.2, "highest_NQR_line_MHz": 2.1}, "Cl1": {"Vzz_1e21_V_per_m2": -2.58, "asymmetry": 0.46, "Vzz_axis": "along c", "isotope": "35Cl", "quadrupole_coupling_size_MHz": 5.09, "highest_NQR_line_MHz": 2.63}, "Cl2": {"Vzz_1e21_V_per_m2": -2.12, "asymmetry": 0.48, "Vzz_axis": "at 76° to its shortest bond (to Sr)", "isotope": "35Cl", "quadrupole_coupling_size_MHz": 4.19, "highest_NQR_line_MHz": 2.18}, "Cl3": {"Vzz_1e21_V_per_m2": -1.93, "asymmetry": 0.54, "Vzz_axis": "at 80° to its shortest bond (to Sr)", "isotope": "35Cl", "quadrupole_coupling_size_MHz": 3.81, "highest_NQR_line_MHz": 2.0}, "Cl4": {"Vzz_1e21_V_per_m2": 2.2, "asymmetry": 0.38, "Vzz_axis": "along b (towards a neighbouring Li)", "isotope": "35Cl", "quadrupole_coupling_size_MHz": 4.34, "highest_NQR_line_MHz": 2.22}, "Cl5": {"Vzz_1e21_V_per_m2": 1.7, "asymmetry": 0.66, "Vzz_axis": "at 18° to its shortest bond (to Li)", "isotope": "35Cl", "quadrupole_coupling_size_MHz": 3.35, "highest_NQR_line_MHz": 1.79}}}, "ground_state": {"method": "r²SCAN+rVV10", "program": "dft", "energy_above_hull_meV_per_atom": 24, "magnetic_order": "none"}, "notes_on_the_results": {"notes": ["By Löwdin's projections, Cl1's p orbital along the axis of Vzz holds 1.92 electrons, and the two across it 1.88 each on average; Cl2's p orbital along the axis of Vzz holds 1.89 electrons, and the two across it 1.85 each on average; Cl4's p orbital along the axis of Vzz holds 1.87 electrons, and the two across it 1.91 each on average. These counts move charge from anions to cations, so they compare only between sites with like neighbours, and to about 0.03 electron. In our tests an imbalance of under 0.2 electron followed the gradient poorly.", "The remaining notes are on the crystal's structure and ground state.", "The crystal's relaxation moved far from the starting structure."]}, "run_times": {"this_property": ["r²SCAN+rVV10 single point with electric field gradients (18 atoms, 96 k-points): 8 s on 16 vCPUs (AMD EPYC).", "r²SCAN+rVV10 single point (18 atoms, 96 k-points): 26 s on 16 vCPUs (Intel Xeon).", "Together these used 9.1 vCPU-minutes."]}}